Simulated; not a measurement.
{"formula": "RbNaPaBr6", "space_group": "P-31c", "property": "effective masses", "method": {"name": "r²SCAN+rVV10 without spin–orbit coupling or phonons, as the bare bands' conductivity masses, averaged over each edge's carriers at 300 K", "program": "The DFT code and BoltzTraP2 26.3.1"}, "notes": ["A carrier's mass is the harmonic mean over directions.", "The distance to the next band is the least at one k-point, among the states within 0.1 eV of the edge.", "A density-of-states mass is that of one band with both spins which would hold as many carriers.", "The moments are held in their order, which a real crystal may have lost at 300 K. Another order, even of nearly the same energy, can halve or double a heavy mass.", "Values are capped at 50 mₑ. A heavier mass is only rough, and the interpolation's noise can make it far too light.", "In reality an actinide's 5f bands are much changed by spin–orbit coupling and by correlation, which are left out, so the figures for any edge that is made of them are only a rough guide.", "The remaining notes are on the crystal's structure and ground state.", "Few compounds of Pa have been made, so a missing competing phase is likelier than usual.", "A partly filled 5f shell has several states in r²SCAN, and a calculation can end in one that is up to 0.1 eV per atom above the lowest, with another gap and another ranking of the magnetic orders.", "r²SCAN puts the filled 5f levels of protactinium too high and the empty ones too low, so the real gap may be much wider than r²SCAN's, as it was by 1.5 to 2 eV in our tests of three dioxides.", "With spin–orbit coupling a gap in r²SCAN+rVV10 is usually too narrow, so it needn't be nearer the real one than the gap without.", "r²SCAN+rVV10 can choose the wrong magnetic order, or give one to a crystal that really has none."], "caution": "Some of these results are doubtful; see the notes after them.", "structure": {"cell": {"a": 7.472, "c": 14.128}, "sites": [["Rb", "2b", 0, 0, 0], ["Na", "2c", "1/3", "2/3", 0.25], ["Pa", "2d", "2/3", "1/3", 0.25], ["Br", "12i", 0.0131, 0.378, 0.6343]], "relaxed_in": "r²SCAN+rVV10", "starting_structure": "a calculated one from the Alexandria database"}, "values": {"electron_mass_mₑ": "over 50", "electron_masses_by_direction_mₑ": {"in the ab plane": "over 50", "along c": "over 50"}, "electron_density_of_states_mass_mₑ": 18, "effective_density_of_conduction_states_at_300_K_per_cm3": 1.9e+21, "conduction_bottom_at": "Γ", "distance_to_the_next_conduction_band_of_its_spin_eV": 0.0, "distance_to_the_conduction_bottom_of_the_other_spin_eV": 0.42, "hole_mass_mₑ": "over 50", "hole_masses_by_direction_mₑ": {"in the ab plane": "over 50", "along c": "over 50"}, "hole_density_of_states_mass_mₑ": 23, "effective_density_of_valence_states_at_300_K_per_cm3": 2.7e+21, "valence_top_at": "Γ", "distance_to_the_next_valence_band_of_its_spin_eV": 0.0, "distance_to_the_valence_top_of_the_other_spin_eV": 2.46}, "ground_state": {"method": "r²SCAN+rVV10", "program": "dft", "energy_above_hull_meV_per_atom": 25, "magnetic_order": "ferromagnetic", "kind_of_order_is_decided_in_this_method": false}, "notes_on_the_results": {"notes": ["Electrons, whose edge lies at Γ: 81 mₑ in the ab plane and 78 along c, with a harmonic mean of 80. Their density-of-states mass, that of one band with both spins which would hold as many carriers as all their valleys do, is 17.6 mₑ. At the edge's own wavevector, the next band of its spin lies 0.07 eV higher. Among the states within 0.1 eV of the edge, that vertical distance falls to zero. The other spin's edge lies about 0.42 eV higher.", "Holes, whose edge lies at Γ: 45000 mₑ in the ab plane and 11000 along c, with a harmonic mean of 23000. Their density-of-states mass, that of one band with both spins which would hold as many carriers as all their valleys do, is 22.7 mₑ. Two bands of one spin meet at the edge, to within 5 meV. The other spin's edge lies about 2.46 eV lower.", "HSE06 puts the conduction bottom at M, so the electrons' masses may differ from these.", "HSE06 puts the valence top at M, so the holes' masses may differ from these.", "The gap of these bands, 1.27 eV, is well under HSE06's, 3.39, so their edges may be other states than the real ones, or have other shapes.", "The interpolation failed our checks on a uniform k-mesh of 108 points, so these masses are from one of 726, with any finer points near the band edges.", "A check of the slopes at some points suggests that the interpolation makes the holes about 8% too light.", "The remaining notes are on the crystal's structure and ground state.", "The ground state's moments on protactinium are the spins alone, without the orbital moments that spin–orbit coupling brings. The real moments on protactinium, and their order, may be quite different, or they may vanish.", "The magnetic order is undecided, since the lowest states are too close to rank with confidence. The spins lie 7.5 Å or more apart and hardly couple, so they would be paramagnetic at all but the lowest temperatures."], "on_the_method": {"known_error": "We have no test on magnets or on bands as narrow as its electrons' and holes', whose masses depend strongly on the functional, and whose real carriers often hop as small polarons."}}, "run_times": {"this_property": ["r²SCAN+rVV10 single point with band energies, 17 runs (18 atoms, 75 k-points, spin-polarised): from 12 s (bands at 12 k-points) to 2.0 min (bands at 320 k-points) on 16 vCPUs, summing to 14 min.", "BoltzTraP2, band interpolation and Boltzmann transport, 3 runs (18 atoms, 20 bands): from 6 s (17 irreducible k-points) to 91 s (358 irreducible k-points) on 4 vCPUs (Intel Xeon), summing to 1.7 min.", "Together these used 3.8 vCPU-hours."]}}